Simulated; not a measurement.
{"formula": "Li4Al3Ge3O12I", "space_group": "P-43n", "property": "effective masses", "method": {"name": "r²SCAN without spin–orbit coupling or phonons, as the bare bands' conductivity masses, averaged over each edge's carriers at 300 K", "program": "The DFT code and BoltzTraP2 26.3.1", "known_error": "We have no test on bands as narrow as its holes', whose masses depend strongly on the functional, and whose real carriers often hop as small polarons, while in our tests the electrons' masses of 12 semiconductors were 8% off HSE06's."}, "notes": ["The distance to the next band is the least at one k-point, among the states within 0.1 eV of the edge.", "Spin–orbit coupling on its heavy atoms can change the masses markedly.", "The remaining notes are on the crystal's structure and ground state.", "The gap in r²SCAN is typically 20 to 30% too narrow, by our tests.", "With spin–orbit coupling a gap in r²SCAN is usually too narrow, so it needn't be nearer the real one than the gap without."], "caution": "Some of these results are doubtful; see the notes after them.", "values": {"electron_mass_mₑ": 0.48, "electron_density_of_states_mass_mₑ": 0.47, "effective_density_of_conduction_states_at_300_K_per_cm3": 8.1e+18, "conduction_bottom_at": "Γ", "distance_to_the_next_conduction_band_eV": 1.49, "hole_mass_mₑ": 29, "hole_density_of_states_mass_mₑ": 31, "effective_density_of_valence_states_at_300_K_per_cm3": 4.4e+21, "valence_top_at": "M", "distance_to_the_next_valence_band_eV": 0.0}, "structure": {"cell": {"a": 8.725}, "sites": [["Li", "8e", 0.1897, 0.1897, 0.1897], ["Al", "6c", 0.25, 0.5, 0], ["Ge", "6d", 0.25, 0, 0.5], ["O", "24i", 0.0926, 0.3602, 0.6404], ["I", "2a", 0, 0, 0]], "relaxed_in": "r²SCAN", "starting_structure": "a calculated one from the Materials Project"}, "ground_state": {"method": "r²SCAN", "program": "dft", "energy_above_hull_meV_per_atom": 0, "magnetic_order": "none"}, "notes_on_the_results": {"notes": ["Two bands meet at the valence top, to within 5 meV.", "With spin–orbit coupling the valence top is at Γ, so the holes' masses may differ from these.", "The interpolation failed our checks on a uniform k-mesh of 125 points, so these masses are from one of 256, with any finer points near the band edges.", "The remaining notes are on the crystal's structure and ground state.", "The competing phase LiI in space group P6_3mc has its ions in tetrahedra, and isn't the usual form, which is rock salt.", "The ground state's band edges weren't searched for again with spin–orbit coupling, so its gap with that may be too wide."]}, "run_times": {"this_property": ["r²SCAN single point with band energies, 11 runs (46 atoms, 3×3×3 k-mesh): from 13 s (bands at 10 k-points) to 3.9 min (bands at 320 k-points) on 16 vCPUs (AMD EPYC), summing to 18 min.", "BoltzTraP2, band interpolation and Boltzmann transport, 2 runs (46 atoms, 7 bands): 2 s (52 irreducible k-points) and 2 s (209 irreducible k-points) on 4 vCPUs (Intel Xeon).", "Together these used 4.7 vCPU-hours."]}}